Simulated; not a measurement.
{"formula": "VFe2Al5", "space_group": "I4/mmm", "property": "magnetocrystalline anisotropy and orbital moments", "method": {"name": "r²SCAN with spin–orbit coupling, in the projected form, by second variation, summed by tetrahedra", "program": "dft", "known_error": "On 20 ferromagnetic metals in our tests, given their measured structures and orders, it had the measured easy direction for 16 and the anisotropy constant within a factor of two for 10, but another order can reverse its sign. r²SCAN has no unique form for spins that can tilt. On 60 random magnets with small cells, in the DFT code but with smearing, older PAW data and coarser k-meshes, the spin–orbit part in its multicollinear form, which we trust less, differed from the projected form's by a median of 21%, and had the other sign for 6. In the projected form, second variation came within 10% of self-consistent runs for 56 of the 58 of those that had both."}, "notes": ["These values belong to the calculated collinear order, which may well not be the real one, and another order would have others.", "The anisotropy is for 0 K, and includes the dipolar energy. We haven't tested the orbital moments against measurements.", "An element's sites are numbered as they come in the structure.", "The remaining notes are on the crystal's structure and ground state.", "r²SCAN puts the magnetic metals Cr, Fe and Co too low in energy beside many of their compounds, so one that has been made can seem unstable, most of all where that element is among its competing phases.", "r²SCAN can give a metal moments that are too large, or that the real one lacks, and can choose the wrong order."], "caution": "The crystal's structure or ground state is in some doubt; see the notes after the results.", "structure": {"cell": {"a": 3.765, "c": 15.347}, "sites": [["V", "2a", 0, 0, 0], ["Fe", "4e", 0, 0, 0.2504], ["Al", "2b", 0, 0, 0.5], ["Al", "8g", 0, 0.5, 0.133]], "relaxed_in": "r²SCAN", "starting_structure": "a guess, made by putting other elements into a known structure and scaling its cell"}, "values": {"anisotropy_constant_MJ_per_m3": -0.44, "anisotropy_energy_meV_per_magnetic_atom": -0.15, "easy_plane_at_right_angles_to": "c", "direction_is_clear_of_the_k_point_error": true, "orbital_moments_μB": {"spins along c": {"Fe": 0.054}, "spins along a": {"Fe": 0.057}}}, "ground_state": {"method": "r²SCAN", "program": "dft", "energy_above_hull_meV_per_atom": 48, "magnetic_order": "antiferromagnetic", "kind_of_order_is_decided_in_this_method": false}, "notes_on_the_results": {"notes": ["In the calculated order, spins are parallel out to 7.53 Å, and opposed in all of the Fe–Fe pairs at 7.66 Å and in all at 7.68 Å. The real crystal's pattern can be another.", "Spin–orbit coupling is added to the collinear state by second variation. In r²SCAN the spin moments within atomic spheres are Fe ±2.40, Al2 ±0.05 μB.", "The spins lie in the plane at right angles to c. Along c they cost 0.149 meV per magnetic atom more, so K = −0.44 MJ/m³, to within about 0.01 from the k-points and how they are summed.", "In meV per magnetic atom, the energy along a less that along c is made of −0.043 from spin–orbit coupling in second variation with smearing, −0.005 from removing the smearing and −0.100 from the dipolar fields between the atoms (without a sample's shape). Half the change in each element's spin–orbit energy is V +0.002, Fe −0.034, Al −0.010. That splits what two elements cause together equally between them, and would add up to the first part if second order were exact.", "Orbital moments are means over a site's atoms, projected on orthogonalised (Löwdin) atomic orbitals, in second variation, and positive where parallel to the atom's spin.", "The dipolar part is summed over the spin density of the run without spin–orbit coupling. It leaves out each atom's field on itself, taking an atom to be all the points that lie nearest to it.", "In its projected form, r²SCAN sees the spin density only along the direction that is being tested, so a tilt of the spins away from that direction has no exchange field.", "The finest k-mesh has 1,600 points. The directions' energies are summed on it by tetrahedra, which have no smearing but converge more slowly with the k-mesh. The density, the spin and orbital moments and the elements' shares have a Gaussian smearing of 0.1 eV. The PAW data and the cutoff, of 561 eV, are the defaults of the DFT code.", "The remaining notes are on the crystal's structure and ground state.", "The magnetic order is undecided, since the lowest states are too close to rank with confidence."]}, "run_times": {"this_property": ["r²SCAN single point (16 atoms, 200 k-points, spin-polarised): 54 s on 4 vCPUs (Intel Xeon).", "NumPy and SciPy, dipolar sum over the spin density: 16 s on 4 vCPUs (Intel Xeon).", "r²SCAN single point with force-theorem magnetic anisotropy, continued from the converged state (16 atoms, 200 k-points, 1,600-point k-mesh for the non-self-consistent bands, spin-polarised): 6.5 min on 4 vCPUs (Intel Xeon).", "Together these used 31 vCPU-minutes."]}}